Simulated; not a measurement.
{"formula": "SnS2", "space_group": "Fd-3m", "property": "surface energy and band edges", "of": {"face": "(2 1 0)", "termination": "0.5 S (out of SnS2), with SnS1.5 (out of SnS2) at 1.13 Å and SnS2 at 2.29 Å beneath it as cut"}, "method": {"name": "r²SCAN on a slab, with HSE06 for the band edges that are marked so", "program": "dft", "known_error": "In our tests on ten faces, ionisation energies were on average 0.4 eV off in HSE06 and 0.8 in r²SCAN, and up to 1.1 and 1.7 too low (MgO), and seven faces' affinities 0.3 and 0.4 eV off on average, and up to 0.9 and 1.2; the surface energy is untested."}, "notes": ["The band edges are the crystal's own, and leave out the face's states in the gap.", "The cut isn't flat, but goes round some atoms.", "The cut breaks 8.2 Sn–S (2.58 Å) bonds per nm², for the two new faces together.", "The slab is bare and stoichiometric. A learned potential (PET-OMat) chose its cut and starting positions, from which r²SCAN relaxed it, with its middle held. A reconstruction may have been missed.", "The values leave out spin–orbit coupling.", "The remaining notes are on the crystal's structure and ground state.", "The gap in r²SCAN is typically 20 to 30% too narrow, by our tests."], "caution": "Some of these results are doubtful; see the notes after them.", "structure": {"origin_choice": 2, "cell": {"a": 10.44}, "sites": [["Sn", "16c", 0, 0, 0], ["S", "32e", 0.2469, 0.2469, 0.2469]], "relaxed_in": "r²SCAN", "starting_structure": "a calculated one from the Materials Project", "slab": {"atoms": 96, "thickness_A": 18.7, "surface_cell": {"a": 10.44, "b": 12.79, "gamma": 114.1}}}, "values": {"surface_energy_J_per_m2": 0.38, "ionisation_energy_eV": 6.52, "electron_affinity_eV": 4.98, "ionisation_energy_hse06_eV": 6.87, "electron_affinity_hse06_eV": 4.8, "gap_at_face_eV": 1.04, "filled_surface_states_above_valence_top_eV": 0.5, "tensile_surface_stress_averaged_over_directions_N_per_m": -0.2, "outer_atoms_move_out_from_slab_middle_A": {"S": 0.08}}, "measured": ["Measured on SnS2 (P-3m1): electron affinity 4.24 eV.", "Measured on SnS2 (P-3m1): electron affinity 4.16 eV (single crystal, 300 K, slight surface contamination, possible band bending, XPS and IPES).", "Measured on SnS2 (P-3m1): ionisation energy 6.44 eV (single crystal, 300 K, slight surface contamination, possible band bending, XPS)."], "ground_state": {"method": "r²SCAN", "program": "dft", "energy_above_hull_meV_per_atom": 0, "magnetic_order": "none"}, "notes_on_the_results": {"notes": ["Relaxing forms new S–S bonds of 2.06 Å.", "It moves S atoms by up to 2.2 Å, so the values are of a face that has rearranged, and may no longer end as it was cut."]}, "run_times": {"this_property": ["The learned potential PET-OMat, first guess at the structure, which DFT may not use (12 atoms): 10 s on 4 vCPUs (AMD EPYC).", "The learned potential PET-OMat, screening and relaxations of candidate slabs, 3 runs (at most 128 atoms): from 49 s (1 face) to 4.6 min (8 faces) on 16 vCPUs, summing to 7.2 min.", "r²SCAN relaxation in a fixed cell, 2 runs (cell with vacuum): 91 s (60 atoms, 4 k-points, 7 steps) and 2.0 min (48 atoms, 6 k-points, 6 steps) on 4 vCPUs.", "r²SCAN single point, 5 runs: from 3 s (12 atoms, 45 k-points) to 5.2 min (48 atoms, 6 k-points, cell with vacuum) on 4 vCPUs, summing to 7.4 min.", "r²SCAN relaxation in a fixed cell, 4 runs (cell with vacuum): from 9 s (36 atoms, 9 k-points, 5 steps) to 2.5 min (96 atoms, 4 k-points, 8 steps) on 16 vCPUs, summing to 3.9 min.", "r²SCAN single point, 6 runs: from 36 s (60 atoms, 2 k-points, cell with vacuum) to 3.1 min (72 atoms, 40 k-points, cell with vacuum) on 16 vCPUs (Intel Xeon), summing to 8.4 min.", "r²SCAN single point, 4 runs (cell with vacuum): from 17 s (24 atoms, 4 k-points) to 42 s (48 atoms, 2 k-points) on 4 vCPUs (Intel Xeon), summing to 2.0 min.", "r²SCAN single point with band energies, 3 runs (cell with vacuum): from 33 s (36 atoms, 9 k-points, bands at 10 k-points) to 4.1 min (96 atoms, 4 k-points, bands at 10 k-points) on 16 vCPUs (Intel Xeon), summing to 7.8 min.", "r²SCAN single point with band energies (12 atoms, 3×3×3 k-mesh, bands at 1 k-point): 6 s on 4 vCPUs (Intel Xeon).", "HSE06 single point, 4 runs: from 7 s (12 atoms, 3×3×3 k-mesh) to 92 s (48 atoms, 2 k-points, cell with vacuum) on 16 vCPUs, summing to 3.3 min.", "HSE06 single point with band energies (12 atoms, 3×3×3 k-mesh, bands at 1 k-point): 12 s on 16 vCPUs (Intel Xeon 6975P-C).", "Together these used 9.1 vCPU-hours.", "These runs were for 4 cuts of its faces together."]}}